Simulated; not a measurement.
{"formula": "Ba2AlH7", "space_group": "C2/c", "property": "spin–orbit splittings at the band edges", "method": {"name": "r²SCAN with spin–orbit coupling", "program": "dft", "known_error": "In our tests on 11 semiconductors with no atom heavier than tellurium, r²SCAN's split-off energies were typically 5% under the measured ones (in Carrier and Wei, arXiv:cond-mat/0403409), while its gaps are usually too narrow, and its spin splittings have had only one test against measurement (Sakano et al., arXiv:1205.3005)."}, "notes": ["The bands, and so the gap, were made self-consistent with spin–orbit coupling, with no atom moved.", "The crystal has an inversion, which with time reversal keeps every level twofold, so no band's spins are split.", "Coordinates of k are in the reciprocal axes of the conventional cell.", "The remaining notes are on the crystal's structure and ground state.", "The gap in r²SCAN is typically 20 to 30% too narrow, by our tests."], "values": {"r²SCAN_gap_without_the_coupling_eV": 3.47, "r²SCAN_gap_with_the_coupling_eV": 3.47, "valence_top_at": "near k = (0.21, 0, −0.48)", "conduction_bottom_at": "near k = (0, 0.33, 0)", "valence_spin_splitting_meV": 0, "valence_spin_splitting_coefficient_α_eV_Å": 0, "conduction_spin_splitting_meV": 0, "conduction_spin_splitting_coefficient_α_eV_Å": 0}, "structure": {"cell": {"a": 14.207, "b": 10.218, "c": 8.542, "beta": 114.83}, "sites": [["Ba", "8f", 0.0935, 0.1646, 0.0181], ["Ba", "8f", 0.1435, 0.4247, 0.4779], ["Al", "8f", 0.1759, 0.1441, 0.7006], ["H", "8f", 0.0572, 0.3965, 0.1252], ["H", "8f", 0.082, 0.0437, 0.717], ["H", "8f", 0.1008, 0.1518, 0.478], ["H", "8f", 0.1019, 0.2791, 0.7213], ["H", "8f", 0.2347, 0.2534, 0.3261], ["H", "8f", 0.2414, 0.0049, 0.6845], ["H", "8f", 0.2512, 0.3558, 0.0787]], "relaxed_in": "r²SCAN", "starting_structure": "a measured one, of the deuterated compound, from the Crystallography Open Database"}, "ground_state": {"method": "r²SCAN", "program": "dft", "energy_above_hull_meV_per_atom": 0, "magnetic_order": "none"}, "notes_on_the_results": {"notes": ["Without the coupling, neither edge is a threefold level that lies clear of the other bands, so no split-off energy is given."]}, "run_times": {"this_property": ["r²SCAN+SOC single point with band energies (40 atoms, 24 k-points, with a search for the band edges over many further k-points): 30 s on 16 vCPUs (AMD EPYC)."]}}